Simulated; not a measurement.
{"formula": "V8Al4C3N", "space_group": "P-3m1", "property": "relaxed structure and formation energy", "method": {"name": "r²SCAN", "program": "dft", "known_error": "On alloys and other crystals with few anions or none in our tests, it missed measured formation enthalpies by 0.05 eV per atom and volumes by 1.5% on average. Its competing phases and elements may have used any of our builds. Put on one zero, their energies agreed within 0.13 meV per atom in nine of ten, but about one magnetic run in fifty ended in another state."}, "notes": ["A learned potential took the relaxation's first steps, and DFT finished it. No distortion of lower symmetry was looked for, except any that an order of spins or orbitals brings, so the crystal may be unstable against one.", "The hull is built from a list of measured and predicted phases of these elements, in the same method. Most of those were relaxed by a learned potential and then loosely by DFT, which in a few left the potential's cell as it was.", "In our tests the cohesive energies of 22 transition metals missed by 0.4 eV per atom on average, and a compound carries its elements' errors in proportion.", "The states at the Fermi level are averaged over about 0.1 eV.", "A label such as V1 counts that element's sites, in the structure's order.", "The formation energy is relative to bcc V, fcc Al, graphite and N₂ molecules.", "Our list of phases has no other structure of this formula, so none was compared."], "values": {"formation_energy_eV_per_atom": -0.664, "energy_above_hull_meV_per_atom": 10, "cohesive_energy_eV_per_atom": 5.63, "band_gap_eV": 0.0, "states_at_fermi_level_per_eV_per_atom": 0.58, "unenhanced_sommerfeld_coefficient_mJ_per_K2_per_mol_of_atoms": 1.37, "density_g_per_cm3": 5.0, "volume_Å3_per_atom": 11.74, "magnetic_order": "none", "dimensions_of_bonding": 3, "is_polar": false, "nearest_neighbours_Å": {"V–N": 2.0, "V–C": 2.01, "V–Al": 2.72}, "neighbours": {"V1, V2 and V4": "3 C at 2.01 Å, 3 Al at 2.72 Å and 9 V at 2.80 to 2.88 Å", "V3": "3 N at 2.00 Å, 3 Al at 2.72 Å and 9 V (3 at 2.77 and 6 at 2.88 Å)", "Al1 and Al2": "6 V at 2.72 Å and 6 Al at 2.88 Å [anticuboctahedron]", "C1 and C2": "6 V at 2.01 Å [CV₆ octahedron]", "N": "6 V at 2.00 Å [NV₆ octahedron]"}, "lowest_mixture_of_other_formulas": [{"formula": "V2AlC", "space_group": "P6_3/mmc", "share_of_atoms": 0.75, "formation_energy_eV_per_atom": -0.59, "structure_is_from": "the Materials Project"}, {"formula": "V3Al", "space_group": "Fm-3m", "share_of_atoms": 0.1, "formation_energy_eV_per_atom": -0.278, "structure_is_from": "our own calculations"}, {"formula": "AlN", "space_group": "P6_3mc", "share_of_atoms": 0.075, "formation_energy_eV_per_atom": -1.631, "structure_is_from": "the Materials Project"}, {"formula": "V2N", "space_group": "P-31m", "share_of_atoms": 0.075, "formation_energy_eV_per_atom": -1.094, "structure_is_from": "the Materials Project"}], "energy_above_that_mixture_meV_per_atom": 10}, "structure": {"cell": {"a": 2.876, "c": 26.221}, "sites": [["V", "2d", "1/3", "2/3", 0.043], ["V", "2d", "1/3", "2/3", 0.2076], ["V", "2d", "1/3", "2/3", 0.5422], ["V", "2d", "1/3", "2/3", 0.7064], ["Al", "2d", "1/3", "2/3", 0.3759], ["Al", "2d", "1/3", "2/3", 0.8747], ["C", "1a", 0, 0, 0], ["C", "2c", 0, 0, 0.2506], ["N", "1b", 0, 0, 0.5]], "relaxed_in": "r²SCAN", "before_relaxation": {"source": "a calculated one, made by putting other elements into a structure from the Materials Project or the Crystallography Open Database and relaxing it with the learned potential PET-OMat", "space_group": "P-3m1", "cell": {"a": 2.903, "c": 26.235}, "sites": [["V", "2d", "1/3", "2/3", 0.0429], ["V", "2d", "1/3", "2/3", 0.2083], ["V", "2d", "1/3", "2/3", 0.5415], ["V", "2d", "1/3", "2/3", 0.7059], ["Al", "2d", "1/3", "2/3", 0.3763], ["Al", "2d", "1/3", "2/3", 0.8743], ["C", "1a", 0, 0, 0], ["C", "2c", 0, 0, 0.2512], ["N", "1b", 0, 0, 0.5]]}}, "notes_on_the_results": {"notes": ["Through their 3 C, V1, V2 and V4 each share edges with 3 V, and corners with 9 V (V–C–V 92 to 180°). Through its 3 N, V3 shares edges with 3 V, and corners with 9 V (V–N–V 92 to 180°). That count leaves out Al.", "No lower state came from starting with parallel or opposed spins. The first, coarse run had moments, which died in the relaxation."]}, "run_times": {"relaxation_and_ground_state": ["The learned potential PET-OMat, first guess at the structure, which DFT may not use (16 atoms): 7 s on 4 vCPUs (Intel Xeon).", "r²SCAN single point, 3 runs (16 atoms): from 8 s (225 k-points, light settings) to 28 s (64 k-points, spin-polarised) on 4 vCPUs (AMD EPYC), summing to 46 s.", "r²SCAN single point, 13 runs: from 6 s (16 atoms, 578 k-points) to 23 s (32 atoms, 144 k-points, spin-polarised, light settings) on 16 vCPUs (AMD EPYC), summing to 2.4 min.", "r²SCAN relaxation, 3 runs (16 atoms): from 15 s (578 k-points, 5 steps) to 20 s (338 k-points, spin-polarised, 6 steps) on 16 vCPUs (AMD EPYC), summing to 53 s.", "r²SCAN single point with band energies (16 atoms, 392 k-points, bands at 122 k-points): 10 s on 16 vCPUs (AMD EPYC).", "Together these used 58 vCPU-minutes."]}}